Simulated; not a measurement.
{"formula": "Zr2Ta2Rh", "space_group": "I4/mmm", "property": "relaxed structure and formation energy", "method": {"name": "r²SCAN", "program": "dft", "known_error": "On alloys and other crystals with few anions or none in our tests, it missed measured formation enthalpies by 0.05 eV per atom and volumes by 1.5% on average. Its competing phases and elements may have used any of our builds. Put on one zero, their energies agreed within 0.13 meV per atom in nine of ten, but about one magnetic run in fifty ended in another state."}, "notes": ["A learned potential took the relaxation's first steps, and DFT finished it. No distortion of lower symmetry was looked for, except any that an order of spins or orbitals brings, so the crystal may be unstable against one.", "The values with spin–orbit coupling rest on a further run, with no atom moved. All the others leave it out.", "The hull is built from a list of measured and predicted phases of these elements, in the same method. Most of those were relaxed by a learned potential and then loosely by DFT, which in a few left the potential's cell as it was.", "In our tests the cohesive energies of 22 transition metals missed by 0.4 eV per atom on average, and a compound carries its elements' errors in proportion.", "The states at the Fermi level are averaged over about 0.1 eV.", "The formation energy is relative to ω-Zr (lower in r²SCAN than its usual form), bcc Ta and fcc Rh.", "Our list of phases has no other structure of this formula, so none was compared."], "structure": {"cell": {"a": 3.34, "c": 16.751}, "sites": [["Zr", "4e", 0, 0, 0.4033], ["Ta", "4e", 0, 0, 0.2052], ["Rh", "2a", 0, 0, 0]], "relaxed_in": "r²SCAN", "before_relaxation": {"source": "a calculated one from the Alexandria database", "space_group": "I4/mmm", "cell": {"a": 3.354, "c": 16.84}, "sites": [["Zr", "4e", 0, 0, 0.4031], ["Ta", "4e", 0, 0, 0.2048], ["Rh", "2a", 0, 0, 0]]}}, "values": {"formation_energy_eV_per_atom": -0.332, "energy_above_hull_meV_per_atom": 26, "cohesive_energy_eV_per_atom": 6.88, "band_gap_eV": 0.0, "states_at_fermi_level_per_eV_per_atom": 0.97, "unenhanced_sommerfeld_coefficient_mJ_per_K2_per_mol_of_atoms": 2.3, "density_g_per_cm3": 11.5, "volume_Å3_per_atom": 18.69, "magnetic_order": "none", "formation_energy_with_spin_orbit_eV_per_atom": -0.332, "band_gap_with_spin_orbit_eV": 0.0, "states_at_fermi_level_with_spin_orbit_per_eV_per_atom": 0.99, "dimensions_of_bonding": 3, "is_polar": false, "nearest_neighbours_Å": {"Ta–Ta": 2.8, "Zr–Rh": 2.86}, "neighbours": {"Zr": "4 Rh at 2.86 Å, 5 Ta (4 at 2.98 and 1 at 3.32 Å) and 5 Zr (1 at 3.24 and 4 at 3.34 Å)", "Ta": "8 Ta (4 at 2.80 and 4 at 3.34 Å) and 5 Zr (4 at 2.98 and 1 at 3.32 Å)", "Rh": "8 Zr at 2.86 Å and 4 Rh at 3.34 Å"}, "shortest_distances_of_other_pairs_Å": {"Ta–Rh": 3.44}, "lowest_mixture_of_other_formulas": [{"formula": "Zr2Ta3Rh", "space_group": "P6_3/mmc", "share_of_atoms": 0.8, "formation_energy_eV_per_atom": -0.301, "structure_is_by_analogy": true}, {"formula": "Zr7Rh3", "space_group": "P6_3mc", "share_of_atoms": 0.167, "formation_energy_eV_per_atom": -0.532, "structure_is_from": "Alexandria"}, {"formula": "ZrRh", "space_group": "Pnma", "share_of_atoms": 0.033, "formation_energy_eV_per_atom": -0.871, "structure_is_from": "the Materials Project"}], "energy_above_that_mixture_meV_per_atom": 26}, "notes_on_the_results": {"notes": ["No lower state came from starting with parallel or opposed spins."]}, "run_times": {"relaxation_and_ground_state": ["The learned potential PET-MAD, first guess at the structure, which DFT may not use (5 atoms): 15 s on 4 vCPUs (AMD EPYC).", "r²SCAN single point, 16 runs: from 7 s (5 atoms, 100 k-points, spin-polarised) to 26 s (10 atoms, 256 k-points, spin-polarised, light settings) on 4 vCPUs (AMD EPYC), summing to 3.5 min.", "r²SCAN single point (10 atoms, 288 k-points, spin-polarised, light settings): 12 s on 16 vCPUs (AMD EPYC).", "r²SCAN relaxation (5 atoms, 512 k-points, 7 steps): 17 s on 4 vCPUs (AMD EPYC).", "r²SCAN single point with band energies (5 atoms, 576 k-points, bands at 218 k-points): 14 s on 4 vCPUs (AMD EPYC).", "r²SCAN single point with density of states (5 atoms, 243 k-points, 1,944-point k-mesh for the density of states): 11 s on 4 vCPUs (AMD EPYC).", "r²SCAN+SOC single point with density of states (5 atoms, 243 k-points, 1,944-point k-mesh for the density of states): 12 s on 16 vCPUs (AMD EPYC).", "Together these used 24 vCPU-minutes."]}}